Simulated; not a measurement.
{"formula": "NaLiBaSn", "space_group": "F-43m", "property": "Bader charges", "method": {"name": "r²SCAN, with Bader's analysis of the density", "program": "our DFT code", "known_error": "In our tests on over 100 crystals, our DFT code's and VASP's mean charges of an element differed by 0.01 e in the median, and by about 0.3 e at most, in perchlorates, where our DFT code's match a calculation with all the electrons."}, "notes": ["A Bader charge is not an oxidation state: in a salt it's usually smaller, and in an alloy it also counts how the atoms share the space.", "Our own script averages the atoms' charges, and gives any maximum of the density on a bond between two like atoms of a non-metal or metalloid to those atoms.", "Electrons between the atoms, as in an electride, count as an atom's unless the density has a maximum there.", "The values leave out spin–orbit coupling."], "values": {"mean_charges_e": {"Na": 0.74, "Li": 0.85, "Ba": 1.01, "Sn": -2.6}, "mean_basin_volumes_Å3": {"Na": 10.2, "Li": 4.7, "Ba": 32.3, "Sn": 65.6}}, "structure": {"cell": {"a": 7.668}, "sites": [["Na", "4a", 0, 0, 0], ["Li", "4b", 0.5, 0.5, 0.5], ["Ba", "4c", 0.25, 0.25, 0.25], ["Sn", "4d", 0.75, 0.75, 0.75]], "relaxed_in": "r²SCAN", "starting_structure": "a calculated one from the Alexandria database"}, "ground_state": {"method": "r²SCAN", "program": "our DFT code", "energy_above_hull_meV_per_atom": 51, "magnetic_order": "none"}, "run_times": {"this_property": ["Our DFT code, r²SCAN single point with Bader charges (4 atoms, 12×12×12 k-mesh): 16 s on 4 vCPUs (Intel Xeon)."]}}